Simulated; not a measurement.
{"formula": "BaMnSn2Se4", "space_group": "Cmcm", "property": "phonon spectrum", "method": {"name": "harmonic phonons by finite displacements in r²SCAN+rVV10", "program": "Our DFT code for the forces and phonopy 4.13 for the interpolation, with our own scripts for the force constants and sums", "known_error": "In our tests of r²SCAN, 11 of 136 crystals with a measured structure had an imaginary mode, and in 7 crystals whose lowest mode was at 20i to 73i cm⁻¹, VASP's lay within 9 cm⁻¹ of it."}, "notes": ["The force constants are from frozen waves at 8 distinct wavevectors, on a superlattice that is at least 8 Å across.", "Its magnetic state has less symmetry than its space group, as has any distortion that comes with it, which can split modes, and where it makes two kinds of one named point, the softer is listed.", "The LO–TO splitting is from Born charges and ε∞ found by perturbation theory in our DFT code with PBEsol+U, on the crystal as relaxed in PBEsol+U, with a U of 3.9 eV on Mn, so the longitudinal modes and the highest frequency are less sure than the rest.", "The optical frequencies at Γ are without the shift of the longitudinal modes.", "The zone's boundary is listed only where a wave doubles the cell.", "A negative frequency is an imaginary one.", "Wavevectors q are in the reciprocal axes of the conventional cell. After ≡ comes the shortest equivalent one.", "The values leave out spin–orbit coupling.", "The remaining notes are on the crystal's structure and ground state.", "Without a U, the gap in r²SCAN+rVV10 of a compound with moments on an open d shell can be several times too narrow.", "r²SCAN+rVV10 can choose the wrong magnetic order, or give one to a crystal that really has none."], "caution": "Some of these results are doubtful; see the notes after them.", "values": {"has_imaginary_modes": true, "most_imaginary_frequency_cm-1": -33, "most_imaginary_at": "q = (1/2, 1/2, 0)", "highest_frequency_cm-1": 242, "optical_frequencies_at_gamma_cm-1": [-33, 20, 23, 26, 30, 37, 42, 47, 48, 50, 54, 60, 60, 61, 70, 70, 79, 79, 81, 82, 83, 84, 94, 94, 103, 104, 108, 109, 114, 116, 117, 117, 132, 134, 138, 138, 139, 165, 168, 212, 214, 214, 220, 228, 234], "highest_longitudinal_frequency_at_gamma_cm-1": 242, "frequencies_at_zone_boundary_cm-1": {"q = (1/2, 1/2, 0)": [-33, 26, 30, 33, 44, 45, 48, 52, 53, 54, 55, 56, 58, 68, 70, 72, 73, 73, 77, 78, 78, 83, 85, 91, 92, 95, 98, 104, 104, 108, 113, 117, 118, 122, 123, 124, 128, 131, 134, 138, 184, 185, 204, 204, 212, 213, 222, 222], "q = (1, 0, 0) ≡ (0, 1, 0)": [-31, 21, 23, 23, 29, 36, 42, 44, 45, 48, 50, 55, 56, 57, 57, 62, 67, 68, 76, 77, 80, 81, 82, 83, 86, 90, 93, 101, 101, 105, 105, 115, 116, 118, 120, 120, 126, 139, 146, 157, 173, 174, 214, 214, 214, 214, 230, 239], "q = (0, 0, 1/2)": [-22, -22, 19, 19, 27, 27, 28, 28, 35, 35, 41, 41, 59, 59, 64, 64, 68, 68, 72, 72, 80, 80, 86, 86, 95, 95, 99, 99, 106, 106, 115, 115, 116, 116, 132, 132, 138, 138, 145, 145, 166, 166, 214, 214, 223, 223, 233, 233], "q = (1/2, 1/2, 1/2)": [-22, -22, 40, 40, 46, 46, 50, 50, 54, 54, 60, 60, 63, 63, 66, 66, 72, 72, 77, 77, 87, 87, 88, 88, 90, 90, 102, 102, 110, 110, 113, 113, 118, 118, 126, 126, 128, 128, 137, 137, 184, 184, 204, 204, 214, 214, 221, 221], "q = (1, 0, 1/2) ≡ (0, 1, 1/2)": [-21, -21, 26, 26, 42, 42, 44, 44, 46, 46, 52, 52, 54, 54, 66, 66, 68, 68, 76, 76, 77, 77, 82, 82, 92, 92, 96, 96, 98, 98, 108, 108, 119, 119, 124, 124, 134, 134, 152, 152, 173, 173, 214, 214, 216, 216, 233, 233]}, "dispersion_cm-1": {"(ζ, 0, 0)": {"ζ = 0": [-33, 0, 0, 0, 23, 26, 30, 37, 42, 47, 48, 51, 54, 60, 60, 61, 61, 71, 78, 79, 79, 81, 82, 83, 84, 94, 103, 104, 108, 109, 114, 115, 116, 117, 132, 134, 138, 138, 139, 146, 165, 168, 212, 214, 220, 224, 228, 234], "ζ = 1/2*": [-26, 20, 25, 36, 43, 43, 49, 50, 50, 56, 56, 58, 61, 65, 68, 69, 69, 71, 78, 79, 80, 82, 90, 92, 94, 98, 100, 102, 107, 110, 110, 111, 115, 122, 123, 125, 128, 132, 134, 139, 184, 185, 204, 204, 212, 213, 221, 223], "ζ = 3/4*": [-35, -27, 22, 24, 31, 34, 44, 44, 46, 53, 57, 63, 68, 69, 70, 73, 74, 78, 78, 82, 83, 86, 87, 89, 89, 98, 101, 103, 106, 107, 112, 113, 114, 117, 122, 123, 130, 132, 137, 142, 169, 170, 212, 213, 213, 217, 225, 227], "ζ = 1": [-31, 21, 23, 23, 29, 36, 42, 44, 45, 48, 50, 55, 56, 57, 57, 62, 67, 68, 76, 77, 80, 81, 82, 83, 86, 90, 93, 101, 101, 105, 105, 115, 116, 118, 120, 120, 126, 139, 146, 157, 173, 174, 214, 214, 214, 214, 230, 239]}, "(0, ζ, 0)": {"ζ = 0": [-33, 0, 0, 0, 20, 23, 26, 30, 37, 42, 47, 51, 54, 60, 60, 61, 66, 70, 71, 79, 79, 82, 83, 84, 88, 94, 94, 103, 108, 109, 114, 116, 117, 117, 132, 132, 134, 138, 139, 147, 165, 171, 212, 214, 214, 220, 228, 242], "ζ = 1/2*": [-24, 14, 18, 21, 24, 26, 28, 41, 42, 49, 49, 53, 54, 56, 58, 63, 63, 68, 70, 77, 80, 82, 85, 88, 90, 92, 93, 101, 103, 108, 109, 116, 118, 119, 119, 125, 129, 139, 144, 154, 170, 173, 212, 214, 214, 217, 229, 240], "ζ = 1": [-31, 21, 23, 23, 29, 36, 42, 44, 45, 48, 50, 55, 56, 57, 57, 62, 67, 68, 76, 77, 80, 81, 82, 83, 86, 90, 93, 101, 101, 105, 105, 115, 116, 118, 120, 120, 126, 139, 146, 157, 173, 174, 214, 214, 214, 214, 230, 239]}, "(0, 0, ζ)": {"ζ = 0": [-33, 0, 0, 0, 20, 23, 26, 33, 37, 42, 47, 48, 51, 55, 60, 60, 61, 70, 79, 79, 81, 82, 83, 84, 94, 94, 100, 103, 104, 108, 109, 114, 117, 117, 132, 134, 135, 138, 138, 145, 165, 168, 214, 214, 220, 226, 228, 234], "ζ = 1/4*": [-30, -8, 11, 20, 22, 22, 22, 34, 36, 40, 40, 45, 56, 59, 60, 61, 66, 68, 74, 76, 79, 82, 84, 89, 91, 96, 99, 102, 105, 107, 111, 115, 116, 117, 132, 133, 136, 138, 141, 146, 165, 168, 214, 214, 221, 225, 230, 234], "ζ = 1/2": [-22, -22, 19, 19, 27, 27, 28, 28, 35, 35, 41, 41, 59, 59, 64, 64, 68, 68, 72, 72, 80, 80, 86, 86, 95, 95, 99, 99, 106, 106, 115, 115, 116, 116, 132, 132, 138, 138, 145, 145, 166, 166, 214, 214, 223, 223, 233, 233]}}, "density_of_states": {"bin_width_cm-1": 20, "percent_of_modes": [1, 7, 13, 17, 14, 15, 10, 2, 3, 1, 8, 5, 0], "percent_imaginary": 3.5}, "mean_frequency_cm-1": null, "zero_point_energy_meV_per_atom": null, "vibrational_entropy_J_per_K_mol_atoms": null, "isochoric_heat_capacity_J_per_K_mol_atoms": null}, "structure": {"cell": {"a": 4.265, "b": 14.354, "c": 14.79}, "sites": [["Ba", "4c", 0, 0.1113, 0.25], ["Mn", "4c", 0, 0.841, 0.25], ["Sn", "8f", 0, 0.3702, 0.0488], ["Se", "4a", 0, 0, 0], ["Se", "4c", 0, 0.4362, 0.25], ["Se", "8f", 0, 0.2718, 0.6214]], "relaxed_in": "r²SCAN+rVV10", "starting_structure": "a calculated one from the Alexandria database"}, "ground_state": {"method": "r²SCAN+rVV10", "program": "our DFT code", "energy_above_hull_meV_per_atom": 85, "magnetic_order": "antiferromagnetic"}, "notes_on_the_results": {"notes": ["There are imaginary modes at 8 of the 8 wavevectors that were calculated. The lowest calculated mode is 33i cm⁻¹ at q = (1/2, 1/2, 0). It has 50% of its kinetic energy on Se and 42% on Ba. Se moves furthest. So the crystal would distort at 0 K, unless zero-point motion prevents it. Heat can make such a structure stable, which harmonic phonons can't show.", "The sums over the modes don't count as values, since they need every mode to be real. With every imaginary mode, which is 3.5% of all, taken as a real one of the same size, the sums over the zone give a mean frequency of 102 cm⁻¹, a zero-point energy of 18.9 meV per atom, and at 298 K an entropy of 47.5 and a heat capacity of 24.3 J/(K·mol of atoms). The lowest gap in the spectrum runs from 157 to 165 cm⁻¹.", "The forces are those of its calculated antiferromagnetic order at 0 K.", "The dispersion's lines are in the reciprocal axes of the conventional cell, and run from Γ up to the wave that doubles the primitive cell. A point with * is interpolated, which is least sure for the lowest branches, and can make a real mode imaginary. At ζ = 0 the longitudinal modes have their shift for that direction. On a superlattice under 10 Å across, a low mode with * can be off by half or more, as one was in our test of HfVGe. A mode with * that lies below the lowest calculated one may be the interpolation's own error. The moments make some equivalent directions unlike. Each line is only one of those, and its indices don't say which."]}, "run_times": {"this_property": ["Our DFT code, r²SCAN+rVV10 single point, 124 runs (spin-polarised): from 63 s to 9.3 min (both of those: 32 atoms, 80 k-points) on 16 vCPUs, summing to 6.5 h.", "Our DFT code, PBEsol+U single point (32 atoms, 12 k-points, spin-polarised): 30 s on 4 vCPUs (AMD EPYC).", "Our DFT code, PBEsol+U single point (32 atoms, 48 k-points, spin-polarised): 24 s on 16 vCPUs (AMD EPYC).", "Our DFT code, PBEsol+U relaxation (32 atoms, 24 k-points, spin-polarised, 5 steps): 20 s on 16 vCPUs (AMD EPYC).", "Our DFT code, PBEsol+U single point with band energies, 2 runs (32 atoms, 48 k-points, spin-polarised): 53 s (bands at 24 k-points) and 91 s (bands at 81 k-points) on 16 vCPUs (AMD EPYC).", "Our DFT code, PBEsol+U DFPT permittivity and Born charges with their ground state (32 atoms, 48 k-points, 112-point k-mesh for the density and further k-points of its own for the field's response, spin-polarised): 17 min on 32 vCPUs (Intel Xeon).", "phonopy, phonon spectrum and thermal properties from given force constants (16 atoms): 4 s on 4 vCPUs (AMD EPYC).", "phonopy, phonon density of states from given force constants (16 atoms): 2 s on 4 vCPUs (AMD EPYC).", "phonopy, phonon dispersion from given force constants (16 atoms): 2 s on 4 vCPUs (AMD EPYC).", "Together these used 114 vCPU-hours."]}}